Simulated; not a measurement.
{"formula": "Sr3CoNbO7", "space_group": "Cm", "property": "band gap", "method": {"name": "HSE06, without phonons or spin–orbit coupling", "program": "dft", "known_error": "In our tests on 44 magnetic insulators of 3d metals, HSE06 missed the measured gap, mostly an edge of absorption, by 0.7 eV on average, and was usually too wide."}, "notes": ["Whether the gap is direct is judged in the zone of the magnetic cell, which is twice as large as the crystal's primitive cell and folds its bands.", "HSE06 can hold up moments and open a false gap in a compound that is really a metal, as many with one d electron or a mixed valence are.", "The remaining notes are on the crystal's structure and ground state.", "r²SCAN+U can choose the wrong magnetic order, or give one to a crystal that really has none."], "caution": "The crystal's structure or ground state is in some doubt; see the notes after the results.", "values": {"band_gap_eV": 1.4, "gap_type": "indirect", "least_direct_gap_eV": 1.99, "sizes_of_the_largest_moments_within_atomic_spheres_μB": {"Co": 2.99, "O": 0.18}}, "structure": {"cell": {"a": 21.385, "b": 3.964, "c": 3.911, "beta": 100.23}, "sites": [["Sr", "2a", 0, 0, 0], ["Sr", "2a", 0.1629, 0, 0.1705], ["Sr", "2a", 0.3724, 0, 0.3695], ["Co", "2a", 0.5757, 0, 0.5832], ["Nb", "2a", 0.7781, 0, 0.7784], ["O", "2a", 0.0841, 0, 0.5915], ["O", "2a", 0.2827, 0, 0.7807], ["O", "2a", 0.4837, 0, 0.467], ["O", "2a", 0.5863, 0, 0.0861], ["O", "2a", 0.6885, 0, 0.6875], ["O", "2a", 0.7834, 0, 0.2818], ["O", "2a", 0.876, 0, 0.8702]], "relaxed_in": "r²SCAN+U (U = 2.3 eV on Co)", "starting_structure": "a calculated one from the Materials Project"}, "ground_state": {"method": "r²SCAN+U", "program": "dft", "energy_above_hull_meV_per_atom": 48, "band_gap_eV": 0.47, "magnetic_order": "antiferromagnetic", "kind_of_order_is_decided_in_this_method": false}, "notes_on_the_results": {"notes": ["The remaining notes are on the crystal's structure and ground state.", "Another structure of this formula, one from the Materials Project in space group Aea2, lies 16 meV per atom below the crystal."]}, "run_times": {"this_property": ["HSE06 single point with band energies (24 atoms, 24 k-points, bands at 3 k-points, spin-polarised): 90 s on 16 vCPUs (AMD EPYC)."]}}